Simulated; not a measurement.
{"material": "amorphous La₅₆Hf₃₈Ti₆ oxide", "family": "amorphous high-κ oxides", "design": {"base": "La", "second": "Ti", "second_percent": 6, "third": "Hf", "third_percent": 38, "fourth": null, "fourth_percent": 0, "nitrogen": 0}, "nominal_atomic_percent": {"Hf": 13.97, "La": 20.59, "O": 63.24, "Ti": 2.21}, "method": "One cell of this glass, which learned potentials quenched from the melt and DFT then relaxed. One cell's values scatter about the glass's. Springs kept the hot anions from pairing. So fast a quench leaves more disorder than a real glass has, and the composition may really crystallise or unmix. VASP then calculated the cells in r²SCAN+rVV10 at one k-point, without spin. A cell counts as relaxed if no force is over 0.15 eV/Å. A learned potential proposes how the ions follow a strain or a field, and directions in which it slides are pinned. That can leave one cell's modulus a fifth too high. The moduli are Voigt's averages, an upper bound. Neighbours are counted within 1.32 times the cation's usual distance to its three nearest anions, and their means are over the cations. The mean bond length averages each kind of bond's median. The formation energy is from the elements' crystals and molecules, whose runs had their own cutoff and k-meshes, with no correction. The electrons' responses are plain r²SCAN's. The spectrum is of independent electrons on a finer mesh, with the empty bands raised by HSE06's shift. Tauc's line is fitted where α is 30,000 to 200,000 per cm, and no gap is given where it ends well below the cells' lowest transitions. The index is at 633 nm, from ε∞ in a finite field, with that spectrum's dispersion.", "check_against_measurements": {"summary": "Against measurements on dense films and bulk glasses of oxides and oxynitrides, this method's mean error, and its root-mean-square error in a change, were: density 1% low and 5% (45 cases); Young's modulus 18% low and 21% (29 cases); index 1% high and 3% (34 cases); dielectric constant κ 3% low and 37% (76 cases); Tauc gap 13% low and 23% (31 cases, and 1 with no value). Over amorphous materials of all sorts, they were 1% high and 2% for 50 bond lengths, and 1% high and 13% for 53 coordination numbers. No formation energy or thermal conductivity was compared.", "properties": {"density": {"bar": "met", "least_change_taken_as_resolved": "12%"}, "Young's modulus": {"bar": "missed, with an error in a change of 21% (23% among films), against a bar of 11% and 64% for predicting no change", "least_change_taken_as_resolved": "26%"}, "refractive index": {"bar": "missed, with an error in a change of 4.1% among films, against a bar of 3.5% and 19% for predicting no change", "least_change_taken_as_resolved": "7%"}, "dielectric constant κ": {"bar": "missed, with an error in a change of 37% (45% among films), against a bar of 15% and 90% for predicting no change", "least_change_taken_as_resolved": "57%"}, "Tauc gap": {"bar": "missed, with an error in a change of 23%, against a bar of 9% and 39% for predicting no change", "least_change_taken_as_resolved": "26%"}, "mean bond length": {"bar": "missed, with an error in a change of 2.7% among films, against a bar of 2% and 22% for predicting no change", "least_change_taken_as_resolved": "4%"}, "mean coordination number": {"bar": "missed, with an error in a change of 13% (15% among films), against a bar of 10% and 69% for predicting no change", "least_change_taken_as_resolved": "17%"}}}, "known_limit": "In the comparison with measurements, five of nine films with much La or Zr had a calculated κ of 1.6 to 1.8 times the measured one, though two of LaLuO₃ had a third too little. So a rise in κ that comes from adding either may not be real.", "atoms_in_the_cell": {"Hf": 14, "La": 20, "O": 62, "Ti": 2}, "density_g_per_cm3": 7.295, "youngs_modulus_gpa": 92.263, "mean_coordination": 6.528, "mean_bond_length_angstrom": 2.34, "formation_energy_ev_per_atom": -3.742, "bulk_modulus_gpa": 91.899, "shear_modulus_gpa": 34.616, "failures": [], "structure_from_the_learned_potential": {"cubic_cell_side_angstrom": 11.352, "positions_angstrom": {"Hf": [[4.84, 5.535, 6.361], [11.301, 2.138, 4.838], [4.374, 7.539, 2.748], [4.644, 2.399, 9.101], [7.483, 1.513, 3.616], [10.57, 7.175, 1.309], [4.599, 8.848, 8.142], [1.107, 2.855, 7.833], [1.503, 2.291, 2.117], [10.663, 9.004, 10.036], [3.622, 2.962, 5.4], [5.33, 0.301, 6.763], [9.411, 4.986, 9.697], [2.731, 7.853, 0.048]], "La": [[6.803, 9.354, 4.783], [9.0, 10.616, 1.453], [10.656, 7.906, 4.606], [10.31, 1.488, 10.167], [1.899, 5.449, 3.625], [4.604, 3.667, 1.895], [7.087, 10.756, 9.49], [7.019, 2.379, 0.26], [7.161, 7.573, 0.586], [4.762, 10.998, 1.259], [5.156, 5.837, 9.773], [1.458, 10.167, 2.319], [1.722, 7.042, 7.975], [8.022, 7.45, 7.693], [10.255, 10.694, 7.087], [7.25, 5.41, 3.908], [9.686, 3.953, 1.862], [1.425, 4.38, 10.685], [2.18, 10.937, 9.484], [8.208, 2.486, 6.84]], "O": [[6.387, 7.757, 3.026], [0.472, 6.362, 5.997], [2.296, 4.148, 1.5], [8.795, 6.428, 2.032], [8.761, 1.706, 2.048], [4.048, 1.83, 7.006], [10.417, 6.458, 8.388], [0.629, 7.826, 11.132], [10.711, 8.961, 2.422], [4.424, 10.605, 5.306], [5.893, 1.569, 2.402], [3.808, 7.51, 4.787], [5.102, 4.286, 7.986], [6.332, 1.509, 8.242], [6.288, 9.755, 7.127], [3.804, 9.539, 3.018], [8.866, 3.422, 10.841], [6.774, 0.94, 5.502], [10.615, 5.469, 0.042], [7.76, 6.085, 9.992], [3.017, 4.8, 5.733], [5.442, 3.896, 5.177], [3.059, 2.778, 3.551], [0.188, 3.523, 3.413], [1.717, 4.702, 8.245], [10.839, 3.54, 6.407], [4.365, 10.871, 8.497], [8.737, 4.627, 7.781], [2.364, 7.386, 2.027], [11.243, 6.263, 2.96], [11.121, 10.661, 10.97], [8.9, 8.934, 5.849], [8.346, 0.562, 10.962], [9.326, 8.412, 0.159], [1.64, 2.213, 5.921], [6.122, 8.193, 9.318], [2.93, 8.971, 6.856], [10.985, 3.502, 9.174], [9.051, 9.313, 8.817], [4.2, 6.816, 7.785], [5.007, 3.685, 10.672], [1.372, 9.334, 4.577], [8.273, 3.251, 4.357], [4.425, 5.557, 3.081], [6.83, 9.881, 0.552], [2.773, 9.876, 0.343], [4.708, 7.46, 0.666], [2.742, 0.958, 1.406], [0.144, 2.599, 0.673], [0.523, 9.325, 8.471], [7.784, 10.842, 3.38], [2.604, 2.286, 9.305], [8.952, 0.757, 8.227], [2.871, 6.133, 10.333], [3.118, 8.641, 9.486], [6.948, 4.231, 1.875], [5.235, 1.028, 10.646], [9.803, 1.04, 5.487], [0.611, 0.878, 3.347], [0.48, 0.909, 8.313], [6.456, 6.654, 5.957], [9.244, 6.078, 5.554]], "Ti": [[3.139, 9.221, 5.072], [10.373, 5.347, 6.732]]}}, "structure_relaxed_by_dft": {"cubic_cell_side_angstrom": 11.315, "positions_angstrom": {"Hf": [[4.807, 5.467, 6.347], [11.203, 2.129, 4.785], [4.362, 7.509, 2.768], [4.604, 2.387, 9.108], [7.5, 1.511, 3.628], [10.561, 7.162, 1.291], [4.575, 8.808, 8.127], [1.108, 2.827, 7.76], [1.494, 2.279, 2.093], [10.638, 8.953, 9.978], [3.615, 2.882, 5.365], [5.272, 0.312, 6.77], [9.409, 4.98, 9.657], [2.742, 7.803, 0.057]], "La": [[6.76, 9.359, 4.762], [9.005, 10.598, 1.445], [10.62, 7.884, 4.572], [10.289, 1.494, 10.119], [1.898, 5.41, 3.647], [4.604, 3.676, 1.903], [7.06, 10.715, 9.464], [7.012, 2.375, 0.265], [7.153, 7.543, 0.593], [4.779, 10.975, 1.287], [5.161, 5.815, 9.743], [1.472, 10.139, 2.311], [1.71, 7.013, 7.968], [7.996, 7.404, 7.652], [10.195, 10.671, 7.047], [7.24, 5.422, 3.92], [9.665, 3.97, 1.845], [1.451, 4.331, 10.624], [2.162, 10.901, 9.499], [8.13, 2.513, 6.819]], "O": [[6.375, 7.73, 3.035], [0.492, 6.34, 5.952], [2.29, 4.145, 1.492], [8.79, 6.419, 2.028], [8.763, 1.717, 2.046], [3.959, 1.832, 7.049], [10.418, 6.46, 8.363], [0.649, 7.792, 11.077], [10.694, 8.949, 2.4], [4.288, 10.681, 5.314], [5.892, 1.582, 2.416], [3.769, 7.48, 4.793], [5.104, 4.245, 7.983], [6.287, 1.517, 8.221], [6.222, 9.729, 7.08], [3.838, 9.506, 3.058], [8.84, 3.417, 10.778], [6.692, 0.948, 5.473], [10.608, 5.458, 0.021], [7.75, 6.076, 9.956], [3.002, 4.712, 5.724], [5.44, 3.818, 5.196], [3.04, 2.764, 3.513], [0.187, 3.515, 3.379], [1.721, 4.67, 8.183], [10.799, 3.522, 6.357], [4.351, 10.831, 8.508], [8.712, 4.654, 7.741], [2.36, 7.392, 2.045], [11.219, 6.25, 2.947], [11.13, 10.62, 10.91], [8.854, 8.913, 5.81], [8.336, 0.561, 10.926], [9.31, 8.39, 0.152], [1.604, 2.171, 5.838], [6.112, 8.175, 9.296], [2.928, 8.93, 6.852], [10.947, 3.507, 9.093], [9.018, 9.291, 8.778], [4.199, 6.78, 7.759], [4.976, 3.677, 10.674], [1.342, 9.33, 4.58], [8.289, 3.264, 4.356], [4.436, 5.533, 3.15], [6.818, 9.853, 0.564], [2.823, 9.823, 0.363], [4.702, 7.366, 0.685], [2.719, 0.93, 1.385], [0.152, 2.596, 0.637], [0.525, 9.296, 8.423], [7.766, 10.807, 3.362], [2.556, 2.276, 9.323], [8.907, 0.777, 8.186], [2.871, 6.104, 10.279], [3.097, 8.604, 9.471], [6.951, 4.238, 1.87], [5.215, 1.024, 10.635], [9.681, 1.033, 5.408], [0.567, 0.866, 3.296], [0.465, 0.907, 8.246], [6.423, 6.598, 5.945], [9.22, 6.082, 5.532]], "Ti": [[3.105, 9.211, 5.073], [10.358, 5.332, 6.693]]}}, "run_times": ["melt and quench on the learned potential PET-MAD-S 1.6 (with VASP's single points, to correct its pressure), 6 runs (98 to 103 atoms): 7,054 to 10,967 s each on 4 vCPUs (AMD EPYC).", "r²SCAN+rVV10 relaxation in VASP, 6 runs (98 to 103 atoms): 571 to 2,348 s each on 16 vCPUs (AMD EPYC, Intel Xeon).", "r²SCAN response to a field in VASP, 4 runs (98 atoms): 2,941 to 4,112 s each on 16 vCPUs (AMD EPYC).", "r²SCAN+rVV10 force constants in VASP, 4 runs (98 atoms): 935 to 2,304 s each on 16 vCPUs (AMD EPYC, Intel Xeon).", "r²SCAN+rVV10 elastic constants in VASP, 6 runs (98 to 103 atoms): 1,884 to 4,952 s each on 16 vCPUs (AMD EPYC, Intel Xeon).", "HSE06 levels in VASP, 4 runs (98 atoms): 337 to 644 s each on 16 vCPUs (AMD EPYC, Intel Xeon).", "r²SCAN optical spectrum in VASP, 4 runs (98 atoms): 1,237 to 1,329 s each on 16 vCPUs (AMD EPYC)."]}